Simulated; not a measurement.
{"formula": "MnSc2SnO6", "space_group": "R3", "property": "effective masses", "method": {"name": "r²SCAN+U without spin–orbit coupling or phonons, as the bare bands' conductivity masses, averaged over each edge's carriers at 300 K", "program": "The DFT code and BoltzTraP2 26.3.1"}, "notes": ["A carrier's mass is the harmonic mean over directions.", "The distance to the next band is the least at one k-point, among the states within 0.1 eV of the edge.", "The masses are averaged over magnetic domains.", "The moments are held in their order, which a real crystal may have lost at 300 K. Another order, even of nearly the same energy, can halve or double a heavy mass.", "These masses can depend strongly on the U, and with the same U two codes differed by a quarter in one of our tests. Real carriers in such a crystal may hop as small polarons, which are left out.", "The remaining notes are on the crystal's structure and ground state.", "In our tests on oxides of divalent Mn or Ni, the gap in r²SCAN with a U was mostly too narrow, by up to 1.8 eV.", "r²SCAN+U can choose the wrong magnetic order, or give one to a crystal that really has none."], "caution": "Some of these results are doubtful; see the notes after them.", "structure": {"cell": {"a": 5.352, "c": 14.373}, "sites": [["Mn", "3a", 0, 0, 0], ["Sc", "3a", 0, 0, 0.2164], ["Sc", "3a", 0, 0, 0.7188], ["Sn", "3a", 0, 0, 0.5111], ["O", "9b", 0.0044, 0.3122, 0.1152], ["O", "9b", 0.0486, 0.6811, 0.2781]], "relaxed_in": "r²SCAN+U (U = 1.7 eV on Mn)", "starting_structure": "a calculated one from the Alexandria database"}, "values": {"electron_mass_mₑ": 0.54, "electron_density_of_states_mass_mₑ": 0.53, "effective_density_of_conduction_states_at_300_K_per_cm3": 9.6e+18, "distance_to_the_next_conduction_band_of_its_spin_eV": 0.94, "hole_mass_mₑ": 7.6, "hole_masses_by_direction_mₑ": {"in the ab plane": 12, "along c": 4.2}, "hole_density_of_states_mass_mₑ": 8.1, "effective_density_of_valence_states_at_300_K_per_cm3": 5.8e+20, "distance_to_the_next_valence_band_of_its_spin_eV": 0.05}, "ground_state": {"method": "r²SCAN+U", "program": "dft", "energy_above_hull_meV_per_atom": 35, "magnetic_order": "antiferromagnetic"}, "notes_on_the_results": {"notes": ["The magnetic cell is twice as large as the crystal's primitive cell. That folds the bands, so the next band can be the same one, brought from another wavevector."], "on_the_method": {"known_error": "We have no test on magnets or on bands as narrow as its holes', whose masses depend strongly on the functional and the U, and whose real carriers often hop as small polarons."}}, "run_times": {"this_property": ["r²SCAN+U single point with band energies, 5 runs (20 atoms, 200 k-points, spin-polarised): from 76 s (bands at 114 k-points) to 2.2 min (bands at 294 k-points) on 16 vCPUs (AMD EPYC), summing to 9.3 min.", "BoltzTraP2, band interpolation and Boltzmann transport (20 atoms, 6 bands, 611 irreducible k-points): 8 s on 4 vCPUs (Intel Xeon).", "Together these used 2.5 vCPU-hours."]}}